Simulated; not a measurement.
{"formula": "YMgPdCu", "space_group": "F-43m", "property": "orbital make-up of the electronic states", "method": {"name": "r²SCAN, with Löwdin's projections of the states", "program": "our DFT code", "known_error": "In our tests on 61 crystals, our DFT code and VASP agreed within 0.05 eV on a centre and 1 point on a share nine times in ten, but another choice of orbitals often changes a share by 10 to 60% of itself, and typically moves a centre by 0.1 eV, or by 0.3 for an early metal's d and 0.7 for a metal's p."}, "notes": ["Our DFT code projects the states on free atoms' orbitals, made orthogonal by Löwdin's method, and our own script averages over energy, so counts and shares are approximate.", "A shell's centre is the mean energy of the middle 80% of its filled states, over all its element's atoms, and its marks are the means around their 10% and 90% points. Its count includes its share of the bonds, so a formally empty shell has one too.", "Energies are from the Fermi level, and states are counted down to −12 eV, or −17 for Y 4d. A shell may have gaps between its marks, so its centre is a mean and needn't be a level. Weight in a distant band can pull a mark far out, and the centre too.", "Densities of states are of both spins, and are converged to about 5%, except beside narrow peaks and in dips. Those at the Fermi level are averaged over about 0.1 eV, so beside a steep edge they take in its tail.", "The d shell of Y is wide enough to take in part of the neighbours' states, so its weight in the filled states and at the Fermi level can be too high."], "caution": "Some of these results are doubtful; see the notes after them.", "values": {"filled_shells": {"Y 4d": {"electrons_per_atom": 2.4, "centre_eV": -2.27, "lower_mark_eV": -4.4, "upper_mark_eV": -0.2}, "Pd 4d": {"electrons_per_atom": 9.4, "centre_eV": -3.24, "lower_mark_eV": -4.1, "upper_mark_eV": -2.3}, "Cu 3d": {"electrons_per_atom": 9.8, "centre_eV": -3.05, "lower_mark_eV": -3.7, "upper_mark_eV": -2.5}}, "states_at_the_fermi_level_per_eV_per_atom": 0.62, "mean_states_per_eV_per_atom_in_ranges_from_the_fermi_level": {"−1.5 to 0 eV": 0.45, "−0.3 to 0 eV": 0.57, "0 to 0.3 eV": 0.6, "0 to 1.5 eV": 0.44}, "shares_at_the_fermi_level_percent": {"Y 4d": 48, "Pd 4d": 6, "Cu 3d": 3, "the rest": 42}, "states_at_the_fermi_level_per_eV_per_atom_of_its_element": {"Y 4d": 1.2, "Pd 4d": 0.16, "Cu 3d": 0.082}}, "structure": {"cell": {"a": 6.681}, "sites": [["Y", "4a", 0, 0, 0], ["Mg", "4b", 0.5, 0.5, 0.5], ["Pd", "4c", 0.25, 0.25, 0.25], ["Cu", "4d", 0.75, 0.75, 0.75]], "relaxed_in": "r²SCAN", "starting_structure": "a calculated one from the Alexandria database"}, "ground_state": {"method": "r²SCAN", "program": "our DFT code", "energy_above_hull_meV_per_atom": 75, "magnetic_order": "none"}, "notes_on_the_results": {"notes": ["Within 1.5 eV of the Fermi level the density of states, per eV and atom and averaged over about 0.1 eV, is highest (0.64) at +0.65 eV. Within 1.5 eV of the Fermi level it is lowest (0.20) at +1.30 eV.", "The rest of the states lies in shells that aren't named, such as most elements' outer s, or in no orbital, as between the atoms. At the Fermi level it is so large that the named shells are a poor description. Most metals' empty p shells aren't projected on, so their neighbours' counts and shares take in part of that weight."]}, "run_times": {"this_property": ["Our DFT code, r²SCAN single point with density of states (4 atoms, 9×9×9 k-mesh, 17×17×17 k-mesh for the density of states): 16 s on 4 vCPUs (AMD EPYC)."]}}